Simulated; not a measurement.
{"material": "amorphous As₂₃Sn₁₂Te₆₅", "family": "selector and phase-change alloys", "design": {"base": "Te", "second": "As", "second_percent": 23, "third": "Sn", "third_percent": 12, "fourth": null, "fourth_percent": 0}, "nominal_atomic_percent": {"As": 23.0, "Sn": 12.0, "Te": 65.0}, "method": "One cell of this glass, which learned potentials quenched from the melt and DFT then relaxed. One cell's values scatter about the glass's. The melts were cooled under a load, which was chosen to bring six trial glasses near their measured densities. So fast a quench leaves more disorder than a real glass has, and the composition may really crystallise or unmix. The cells were relaxed in r²SCAN+rVV10 at one k-point, without spin, first by VASP and then more tightly by our DFT code, which moved this cell's atoms by up to 0.15 Å. The density, the neighbours, the spectrum and HSE06's levels are our DFT code's, of the cells as it left them. The moduli, the formation energy and any dielectric constant are VASP's, of the cells as VASP had left them. A cell counts as relaxed if no force is over 0.15 eV/Å. A learned potential proposes how the ions follow a strain or a field, and directions in which it slides are pinned. That can leave one cell's modulus a fifth too high. The moduli are Voigt's averages, an upper bound. Neighbours are counted within 0.4 Å of the sum of their covalent radii but not across four-membered rings, and their means are over the atoms. The mean bond length averages each kind of bond's median. The formation energy is from the elements' crystals and molecules, whose runs had their own cutoff and k-meshes, with no correction. The electrons' responses are plain r²SCAN's. The spectrum is our DFT code's, of independent electrons on a 2×2×2 mesh, with the empty bands raised by HSE06's shift. Tauc's line is fitted where α is 100,000 to 400,000 per cm. The index is at 1550 nm, from that spectrum alone. The index leaves out the defects' absorption, below the Tauc gap or under 0.25 eV in r²SCAN. A nearly gapless cell's index can be a fifth from the others'. In plain r²SCAN this cell's gap is 0.31 eV at Γ, but 0.14 eV on the spectrum's mesh, so a gap at Γ overstates its band gap.", "check_against_measurements": {"summary": "Against measurements on chalcogenide films and glasses, this method's mean error, and its root-mean-square error in a change, were: density 3% low and 4% (32 cases, and 1 with no value); Young's modulus 14% low and 20% (32 cases); index 7% high and 11% (18 cases); dielectric constant κ 4% high and 24% (8 cases, and 2 with no value); Tauc gap 22% low and 29% (27 cases). Over amorphous materials of all sorts, they were 1% high and 2% for 50 bond lengths, and 1% high and 13% for 53 coordination numbers. Between like materials the Tauc gap did no better than predicting no change. There were too few cases to judge dielectric constant κ. No formation energy or thermal conductivity was compared. The check didn't have our DFT code's relaxation, spectra and levels, so the errors with those are untested.", "properties": {"density": {"bar": "met", "least_change_taken_as_resolved": "10%"}, "Young's modulus": {"bar": "missed, with an error in a change of 20%, against a bar of 13% and 44% for predicting no change", "least_change_taken_as_resolved": "22%"}, "refractive index": {"bar": "missed, with an error in a change of 11%, against a bar of 3.5% and 22% for predicting no change", "least_change_taken_as_resolved": "13%"}, "mean bond length": {"bar": "missed, with an error in a change of 2.7% among films, against a bar of 2% and 22% for predicting no change", "least_change_taken_as_resolved": "4%"}, "mean coordination number": {"bar": "missed, with an error in a change of 13% (15% among films), against a bar of 10% and 69% for predicting no change", "least_change_taken_as_resolved": "17%"}}, "failed": {"Tauc gap, between like materials": "an error in a change of 29%, against a bar of 9% and 24% for predicting no change"}}, "atoms_in_the_cell": {"As": 24, "Sn": 12, "Te": 67}, "density_g_per_cm3": 5.704, "youngs_modulus_gpa": null, "mean_coordination": 2.68, "mean_bond_length_angstrom": 2.806, "formation_energy_ev_per_atom": 0.04, "refractive_index": 5.161, "tauc_gap_ev": 0.483, "bulk_modulus_gpa": null, "shear_modulus_gpa": null, "hse06_gap_between_levels_at_gamma_ev": 0.463, "failures": ["It gave no response to a field. As VASP had left it, its gap in r²SCAN is under 0.25 eV, which is too narrow for a finite field."], "structure_from_the_learned_potential": {"cubic_cell_side_angstrom": 14.903, "positions_angstrom": {"As": [[4.96, 3.124, 13.357], [14.387, 2.235, 4.478], [0.127, 5.057, 10.574], [13.117, 9.387, 13.832], [12.861, 7.647, 9.253], [1.766, 11.636, 6.495], [6.33, 3.81, 11.416], [2.014, 1.347, 14.053], [14.086, 7.183, 11.387], [1.037, 14.18, 13.159], [9.299, 10.128, 13.038], [0.047, 6.417, 14.883], [13.476, 9.725, 1.355], [11.523, 11.34, 13.428], [2.838, 13.173, 4.841], [3.889, 1.162, 8.599], [6.808, 2.1, 5.685], [12.925, 3.655, 11.061], [4.129, 11.484, 3.579], [3.212, 5.714, 1.636], [5.55, 11.292, 0.334], [11.485, 0.058, 9.393], [7.677, 5.451, 12.674], [3.728, 1.274, 12.234]], "Sn": [[3.481, 7.163, 13.014], [12.629, 1.008, 1.233], [6.213, 12.945, 8.386], [7.469, 13.756, 12.62], [7.762, 7.304, 1.211], [0.96, 9.284, 3.148], [0.854, 13.827, 2.575], [2.853, 1.745, 5.515], [12.205, 9.8, 5.8], [8.979, 9.908, 8.285], [10.679, 1.573, 5.295], [9.083, 12.215, 4.989]], "Te": [[9.941, 14.789, 0.75], [10.786, 12.098, 7.252], [8.078, 8.299, 4.843], [5.959, 12.985, 2.36], [11.898, 11.804, 1.815], [14.436, 0.397, 11.365], [2.136, 5.119, 5.428], [9.065, 3.514, 13.787], [14.12, 9.678, 8.201], [1.848, 13.77, 9.758], [4.609, 5.507, 10.397], [5.937, 5.747, 14.708], [12.121, 11.505, 10.858], [4.793, 8.623, 8.023], [8.572, 4.033, 6.03], [2.984, 9.224, 5.546], [0.716, 5.616, 2.452], [10.306, 1.636, 11.194], [5.166, 9.526, 12.354], [11.616, 4.11, 8.259], [8.162, 11.769, 14.846], [14.605, 11.599, 4.57], [8.901, 2.861, 8.71], [1.592, 4.885, 13.453], [12.744, 4.94, 0.082], [6.833, 10.948, 6.07], [1.409, 8.658, 11.263], [10.64, 14.236, 12.975], [9.534, 5.982, 10.011], [13.599, 2.666, 13.487], [6.118, 8.94, 2.669], [4.895, 14.43, 5.822], [14.466, 4.973, 7.915], [11.323, 5.49, 12.171], [9.022, 5.961, 3.315], [12.585, 4.186, 4.191], [2.449, 11.466, 1.553], [10.048, 10.126, 3.345], [4.852, 3.323, 7.049], [7.726, 11.712, 10.523], [10.318, 7.696, 6.726], [8.768, 14.723, 3.85], [12.107, 7.677, 2.266], [4.477, 12.904, 13.361], [10.902, 8.997, 10.51], [6.417, 6.572, 7.023], [2.957, 8.195, 0.759], [13.686, 7.551, 4.625], [3.635, 11.697, 8.871], [0.645, 2.177, 2.102], [6.385, 8.003, 10.409], [10.75, 2.968, 2.525], [3.858, 0.023, 0.56], [6.547, 2.672, 3.128], [13.012, 0.019, 4.103], [9.342, 0.101, 7.829], [13.073, 1.642, 8.008], [0.449, 10.593, 13.196], [14.146, 13.336, 0.064], [6.026, 0.52, 9.898], [2.73, 2.855, 10.379], [1.043, 7.461, 6.907], [0.365, 13.988, 7.433], [6.879, 1.766, 14.531], [3.744, 2.373, 2.746], [9.933, 7.979, 14.459], [4.292, 6.186, 4.037]]}}, "structure_relaxed_by_dft": {"cubic_cell_side_angstrom": 15.077, "positions_angstrom": {"As": [[4.964, 3.128, 13.515], [14.536, 2.045, 4.631], [0.211, 5.314, 10.656], [13.145, 9.524, 13.988], [12.931, 7.804, 9.407], [1.736, 11.813, 6.604], [6.371, 3.729, 11.575], [2.113, 1.32, 14.301], [14.136, 7.323, 11.583], [1.062, 14.308, 13.439], [9.348, 10.151, 13.256], [0.134, 6.549, 14.999], [13.584, 10.004, 1.332], [11.524, 11.417, 13.573], [2.784, 13.332, 4.881], [3.823, 1.157, 8.669], [6.82, 2.026, 5.82], [13.312, 3.754, 11.176], [3.952, 11.631, 3.501], [3.259, 5.981, 1.634], [5.735, 11.499, 0.336], [11.856, 0.035, 9.574], [7.768, 5.355, 12.841], [3.733, 1.269, 12.387]], "Sn": [[3.455, 7.454, 13.112], [12.724, 1.324, 1.193], [6.297, 13.055, 8.418], [7.386, 13.942, 12.623], [7.879, 7.307, 1.223], [0.898, 9.449, 3.144], [0.533, 13.941, 2.693], [2.949, 1.617, 5.434], [12.631, 9.878, 6.029], [9.061, 10.014, 8.325], [10.727, 1.509, 5.46], [9.215, 12.34, 5.11]], "Te": [[10.099, 0.161, 0.545], [10.939, 12.199, 7.347], [8.077, 8.3, 4.788], [5.991, 13.024, 2.495], [11.788, 11.949, 1.828], [14.818, 0.433, 11.541], [2.032, 5.243, 5.549], [9.108, 3.364, 13.951], [14.273, 9.841, 8.521], [1.958, 13.905, 9.849], [4.581, 5.355, 10.499], [6.054, 5.836, 14.787], [12.005, 11.666, 11.018], [4.966, 8.569, 7.974], [8.708, 3.808, 6.321], [2.941, 9.336, 5.53], [0.771, 5.686, 2.335], [10.804, 1.726, 11.405], [5.386, 9.625, 12.197], [11.801, 4.085, 8.386], [8.303, 12.063, 14.936], [14.64, 11.735, 4.674], [9.045, 2.752, 9.004], [1.803, 5.102, 13.537], [13.038, 5.034, 15.019], [6.922, 11.0, 6.009], [1.291, 8.887, 11.47], [10.809, 14.462, 13.06], [9.839, 6.089, 9.967], [14.061, 2.784, 13.556], [6.09, 8.838, 2.741], [4.921, 14.502, 5.806], [14.474, 5.267, 8.09], [11.579, 5.545, 12.229], [9.179, 6.0, 3.344], [12.969, 4.16, 4.268], [2.257, 11.809, 1.512], [10.416, 10.281, 3.566], [4.799, 3.291, 7.009], [7.312, 11.572, 10.828], [10.577, 7.977, 6.822], [8.804, 14.844, 4.022], [12.395, 7.854, 2.275], [4.638, 13.096, 13.569], [10.858, 9.096, 10.643], [6.618, 6.68, 6.776], [3.186, 8.488, 0.736], [13.978, 7.655, 4.67], [3.668, 11.782, 8.79], [0.786, 1.92, 2.32], [6.464, 7.827, 10.351], [10.846, 3.099, 2.827], [4.067, 0.12, 0.625], [6.694, 2.764, 3.306], [12.96, 0.025, 3.975], [9.546, 15.071, 8.222], [13.312, 1.616, 8.1], [0.244, 10.799, 13.282], [14.187, 13.727, 0.092], [5.988, 0.533, 9.926], [2.719, 2.859, 10.498], [1.077, 7.668, 6.981], [0.324, 14.016, 7.613], [6.858, 1.731, 14.716], [3.916, 2.42, 2.765], [10.091, 8.082, 14.731], [4.167, 6.255, 4.113]]}}, "structure_as_vasp_had_left_it": {"cubic_cell_side_angstrom": 15.068, "positions_angstrom": {"As": [[4.962, 3.124, 13.506], [14.53, 2.117, 4.618], [0.222, 5.297, 10.65], [13.14, 9.489, 13.966], [12.914, 7.781, 9.404], [1.698, 11.808, 6.578], [6.369, 3.739, 11.565], [2.115, 1.297, 14.292], [14.14, 7.312, 11.577], [1.072, 14.273, 13.42], [9.347, 10.121, 13.249], [0.14, 6.559, 14.952], [13.585, 9.925, 1.334], [11.52, 11.396, 13.581], [2.77, 13.328, 4.869], [3.843, 1.156, 8.665], [6.8, 2.054, 5.801], [13.306, 3.734, 11.171], [3.927, 11.616, 3.487], [3.262, 6.015, 1.621], [5.755, 11.466, 0.349], [11.862, 0.018, 9.554], [7.765, 5.363, 12.843], [3.739, 1.256, 12.375]], "Sn": [[3.475, 7.446, 13.098], [12.738, 1.303, 1.178], [6.316, 13.054, 8.415], [7.41, 13.941, 12.64], [7.902, 7.267, 1.258], [0.894, 9.423, 3.127], [0.528, 13.963, 2.705], [2.925, 1.632, 5.42], [12.537, 9.857, 5.984], [9.04, 10.006, 8.353], [10.718, 1.544, 5.46], [9.165, 12.341, 5.079]], "Te": [[10.086, 0.149, 0.568], [10.913, 12.194, 7.306], [8.138, 8.257, 4.848], [5.99, 13.0, 2.511], [11.896, 11.941, 1.872], [14.807, 0.422, 11.537], [2.021, 5.251, 5.51], [9.115, 3.359, 13.923], [14.22, 9.828, 8.478], [1.985, 13.889, 9.819], [4.573, 5.376, 10.495], [6.057, 5.806, 14.815], [11.999, 11.662, 11.02], [4.927, 8.599, 7.954], [8.69, 3.834, 6.329], [2.925, 9.351, 5.534], [0.765, 5.741, 2.327], [10.799, 1.701, 11.394], [5.417, 9.596, 12.216], [11.773, 4.087, 8.407], [8.321, 12.044, 14.943], [14.635, 11.723, 4.679], [9.041, 2.749, 9.009], [1.821, 5.086, 13.526], [13.055, 5.018, 15.004], [6.903, 10.976, 6.038], [1.308, 8.869, 11.439], [10.804, 14.428, 13.068], [9.815, 6.085, 10.002], [14.095, 2.746, 13.54], [6.142, 8.825, 2.778], [4.911, 14.504, 5.794], [14.464, 5.268, 8.083], [11.601, 5.529, 12.269], [9.216, 5.944, 3.388], [12.924, 4.208, 4.243], [2.216, 11.808, 1.503], [10.292, 10.298, 3.471], [4.772, 3.311, 7.009], [7.344, 11.578, 10.82], [10.545, 7.909, 6.868], [8.788, 14.868, 4.02], [12.315, 7.831, 2.294], [4.648, 13.073, 13.58], [10.845, 9.076, 10.659], [6.564, 6.666, 6.781], [3.205, 8.521, 0.718], [13.939, 7.649, 4.666], [3.691, 11.773, 8.799], [0.76, 1.971, 2.286], [6.471, 7.833, 10.32], [10.836, 3.093, 2.774], [4.076, 0.109, 0.629], [6.667, 2.832, 3.301], [12.975, 0.058, 4.008], [9.558, 15.047, 8.184], [13.308, 1.627, 8.089], [0.251, 10.773, 13.266], [14.17, 13.716, 0.089], [6.012, 0.549, 9.933], [2.717, 2.853, 10.495], [1.045, 7.659, 6.977], [0.332, 14.054, 7.591], [6.865, 1.722, 14.702], [3.892, 2.45, 2.75], [10.098, 8.031, 14.708], [4.17, 6.323, 4.099]]}}, "notes_on_the_results": {"why_null": "Values of youngs_modulus_gpa, bulk_modulus_gpa and shear_modulus_gpa that aren't known to be sound are left out."}, "run_times": ["melt and quench on a learned NEP in LAMMPS, and an anneal on PET-MAD-S 1.6, 6 runs (97 to 103 atoms): 1,506 to 1,629 s each on 4 vCPUs (AMD EPYC).", "r²SCAN+rVV10 relaxation in our DFT code, 6 runs (97 to 103 atoms): 110 to 352 s each on 8 vCPUs (AMD EPYC, Intel Xeon).", "r²SCAN optical spectrum and HSE06 levels in our DFT code, 6 runs (97 to 103 atoms): 148 to 242 s each on 16 vCPUs (AMD EPYC, Intel Xeon)."]}